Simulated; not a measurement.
{"material": "monolayer SnS₂ on VS₂", "family": "contacts to monolayer semiconductors", "design": {"channel": "SnS2", "contact": "VS2", "face": null}, "system": "monolayer SnS₂ on VS₂", "channel": "SnS₂", "contact": "VS₂", "contact_structure": "1T", "contact_face": "(0001)", "method": "One unstrained sheet on a slab of the contact, relaxed in r²SCAN+rVV10 by our DFT code, with 0.1 eV of Gaussian smearing, from a structure that the learned potential PET-MAD had chosen and relaxed. The free sheet's HSE06 band edges, with spin–orbit shifts from r²SCAN in VASP, are placed by the electrostatic potential at the sheet's innermost atoms. The values are the cells' weighted mean.", "check_against_measurements": {"summary": "Against published spectra of 18 monolayers on clean conductors (such as those of Bruix et al.), hole barriers were 0.20 eV off (root mean square, and 0.64 at worst), and the change from one channel to another 0.13 eV off, while three monolayer transistors' electron barriers (Xing et al. and Liu et al.) were 0.16 to 0.63 eV under the calculated ones. The change from one contact to another is much less sure: in those spectra it was 0.23 eV off, no better than predicting no change (0.20), and in devices, mostly of thicker flakes that were calculated as one sheet, it was 0.34 eV off against 0.42, a gain that rests on one laboratory's series, with only 5 of 14 large calculated changes measured at half their size or more. One more measured contact gave no result, as its relaxation didn't settle. A later comparison, with one spectrum each of MoSSe, WSSe, PtTe₂, phosphorene, arsenene and PbI₂ (such as that of Sakano et al.), was worse: their hole barriers were 0.38 eV off (0.73 for phosphorene), and a change of channel 0.41 eV, against 0.73 for predicting none. Beyond those, only the dichalcogenides of Mo and W, PtSe₂, InSe and GaSe were compared. The other properties, the metallic compounds and most of the other contacts weren't.", "properties": {"electron barrier": {"bar": "missed, with an error of 0.23 eV in a change of contact in spectra, against 0.20 for predicting no change, though it met the bar in devices and, over all the spectra, for a change of channel", "least_change_taken_as_resolved": "0.45 eV"}, "hole barrier": {"bar": "missed, with an error of 0.23 eV in a change of contact in spectra, against 0.20 for predicting no change, though it met the bar in devices and, over all the spectra, for a change of channel", "least_change_taken_as_resolved": "0.45 eV"}}, "failed": {"a barrier's change between two contacts, against spectra": "an error in a change of 0.23 eV, against a bar of 0.40 and 0.20 for predicting no change, though it beat that against devices"}}, "limits": "This is an ideal, clean and static contact to an undoped sheet, unlike a metal that is evaporated straight onto one. The free sheet's edges are moved rigidly, which leaves out the contact's screening of the gap and the mixing of their states. Barriers read from transistors can be far lower. Only pure Fe, Co and Ni have spin, and no charge density wave is looked for, though a contact's free top layer can relax into one. The sheet can shift one thin slab's work function by up to about 0.3 eV.", "definitions": "The electron barrier is the sheet's conduction edge less the Fermi level, and the hole barrier the Fermi level less its valence edge. The spacing is between the two facing planes of atoms. The work of separation parts the two without letting either relax.", "free_sheet": {"structure": "1T", "lattice_A": [3.655, 3.655], "ionisation_energy_eV": 7.399, "electron_affinity_eV": 4.935}, "values": {"electron_barrier_eV": 0.623, "hole_barrier_eV": 1.841, "work_function_of_slab_underside_eV": 5.681, "vacuum_level_change_on_adding_sheet_eV": -0.12, "rigid_work_of_separation_J_per_m2": 0.247, "spacing_between_outer_planes_A": 3.33}, "cells": [{"contact_thickness": "2 layers", "contact_strains": [-0.0057, -0.0057], "area_A2": 34.71, "weight": 0.689, "values": {"electron_barrier_eV": 0.604, "hole_barrier_eV": 1.86, "work_function_of_slab_underside_eV": 5.663, "vacuum_level_change_on_adding_sheet_eV": -0.122, "rigid_work_of_separation_J_per_m2": 0.247, "spacing_between_outer_planes_A": 3.338}, "largest_force_eV_per_A": 0.005, "structure_from_learned_potential": {"cell_A": [[-0.0, 6.331, 0.0], [-5.483, -3.165, 0.0], [0.0, 0.0, 29.233]], "symbols": ["Sn", "S", "S", "Sn", "S", "S", "Sn", "S", "S", "S", "S", "S", "S", "V", "V", "V", "V", "S", "S", "S", "S", "S", "S", "S", "S", "V", "V", "V", "V", "S", "S", "S", "S"], "positions_A": [[-4.386, -0.35, 20.762], [-4.384, 1.761, 22.227], [-2.553, 0.698, 19.293], [-0.73, -0.348, 20.774], [-0.732, 1.766, 22.228], [1.096, 0.708, 19.287], [-2.559, 2.819, 20.761], [-2.563, 4.925, 22.233], [-0.735, 3.88, 19.292], [0.007, 3.203, 15.964], [-2.744, 1.636, 15.962], [-0.008, 0.041, 15.969], [-2.742, -1.537, 15.972], [-0.916, 1.626, 14.504], [-3.655, 0.044, 14.505], [-0.916, 4.79, 14.51], [-3.659, 3.212, 14.508], [-4.568, -1.542, 13.051], [-1.827, 0.039, 13.051], [-4.57, 1.624, 13.052], [-1.828, 3.207, 13.052], [0.0, 3.166, 9.917], [-2.741, 1.583, 9.917], [0.0, 0.0, 9.917], [-2.741, -1.583, 9.917], [-0.914, 1.583, 8.461], [-3.655, 0.0, 8.461], [-0.914, 4.748, 8.461], [-3.655, 3.166, 8.461], [-4.569, -1.583, 7.0], [-1.828, 0.0, 7.0], [-4.569, 1.583, 7.0], [-1.828, 3.166, 7.0]]}, "structure_after_dft": {"cell_A": [[-0.0, 6.331, 0.0], [-5.483, -3.165, 0.0], [0.0, 0.0, 29.233]], "symbols": ["Sn", "S", "S", "Sn", "S", "S", "Sn", "S", "S", "S", "S", "S", "S", "V", "V", "V", "V", "S", "S", "S", "S", "S", "S", "S", "S", "V", "V", "V", "V", "S", "S", "S", "S"], "positions_A": [[-4.386, -0.351, 20.695], [-4.385, 1.76, 22.161], [-2.557, 0.699, 19.231], [-0.732, -0.35, 20.7], [-0.732, 1.763, 22.161], [1.097, 0.707, 19.226], [-2.56, 2.818, 20.694], [-2.561, 4.925, 22.168], [-0.735, 3.877, 19.23], [0.005, 3.176, 15.888], [-2.744, 1.607, 15.886], [-0.006, 0.012, 15.893], [-2.74, -1.566, 15.9], [-0.915, 1.598, 14.43], [-3.653, 0.017, 14.431], [-0.915, 4.762, 14.432], [-3.658, 3.185, 14.432], [-4.569, -1.566, 12.981], [-1.827, 0.014, 12.982], [-4.57, 1.599, 12.983], [-1.83, 3.181, 12.982], [0.0, 3.166, 10.03], [-2.741, 1.583, 10.03], [0.0, 0.0, 10.03], [-2.741, -1.583, 10.03], [-0.914, 1.583, 8.582], [-3.655, 0.0, 8.582], [-0.914, 4.748, 8.582], [-3.655, 3.166, 8.582], [-4.569, -1.583, 7.119], [-1.828, 0.0, 7.119], [-4.569, 1.583, 7.119], [-1.828, 3.166, 7.119]]}}, {"contact_thickness": "2 layers", "contact_strains": [0.0126, 0.0126], "area_A2": 80.99, "weight": 0.311, "values": {"electron_barrier_eV": 0.665, "hole_barrier_eV": 1.798, "work_function_of_slab_underside_eV": 5.72, "vacuum_level_change_on_adding_sheet_eV": -0.117, "rigid_work_of_separation_J_per_m2": 0.247, "spacing_between_outer_planes_A": 3.312}, "largest_force_eV_per_A": 0.007, "structure_from_learned_potential": {"cell_A": [[-1.828, 9.496, 0.0], [-7.31, -6.331, 0.0], [0.0, 0.0, 29.125]], "symbols": ["Sn", "S", "S", "Sn", "S", "S", "Sn", "S", "S", "Sn", "S", "S", "Sn", "S", "S", "Sn", "S", "S", "Sn", "S", "S", "S", "S", "S", "S", "S", "S", "S", "S", "S", "V", "V", "V", "V", "V", "V", "V", "V", "V", "S", "S", "S", "S", "S", "S", "S", "S", "S", "S", "S", "S", "S", "S", "S", "S", "S", "S", "V", "V", "V", "V", "V", "V", "V", "V", "V", "S", "S", "S", "S", "S", "S", "S", "S", "S"], "positions_A": [[-10.988, 1.474, 20.652], [-10.99, 3.582, 22.123], [-9.154, 2.524, 19.191], [-12.81, 4.642, 20.654], [-12.811, 6.756, 22.117], [-10.989, 5.689, 19.177], [-9.161, 4.641, 20.668], [-9.166, 6.758, 22.121], [-7.344, 5.697, 19.19], [-10.986, 7.808, 20.646], [-10.988, 9.912, 22.117], [-9.151, 8.86, 19.174], [-5.502, 4.645, 20.657], [-5.506, 6.753, 22.119], [-3.677, 5.703, 19.172], [-7.333, 7.81, 20.654], [-7.33, 9.919, 22.12], [-5.504, 8.862, 19.175], [-9.156, 10.971, 20.66], [-9.157, 13.083, 22.125], [-7.325, 12.036, 19.187], [-1.245, 6.366, 15.869], [-3.676, 4.241, 15.87], [-0.62, 3.198, 15.869], [-6.124, 2.137, 15.848], [-3.067, 1.087, 15.875], [-0.014, 0.041, 15.848], [-5.504, -1.029, 15.874], [-4.282, 7.416, 15.875], [-6.713, 5.295, 15.849], [-1.848, 4.6, 14.432], [-4.288, 2.486, 14.426], [-1.244, 1.441, 14.427], [-6.725, 0.372, 14.426], [-3.676, -0.676, 14.437], [-2.459, 7.769, 14.426], [-6.108, -2.787, 14.425], [-4.887, 5.655, 14.427], [-7.331, 3.545, 14.398], [-7.328, -1.383, 12.992], [-2.454, 2.842, 12.992], [-6.722, -4.54, 12.981], [-4.89, 0.725, 12.994], [-1.848, -0.323, 12.994], [-7.94, 1.778, 12.981], [-4.277, -2.434, 12.994], [-3.061, 6.006, 12.992], [-5.492, 3.895, 12.981], [-1.218, 6.331, 9.877], [-3.655, 4.221, 9.877], [-0.609, 3.166, 9.877], [-6.092, 2.11, 9.877], [-3.046, 1.055, 9.877], [0.0, 0.0, 9.877], [-5.483, -1.055, 9.877], [-4.264, 7.386, 9.877], [-6.701, 5.276, 9.877], [-1.828, 4.572, 8.441], [-4.264, 2.462, 8.441], [-1.218, 1.407, 8.441], [-6.701, 0.352, 8.441], [-3.655, -0.703, 8.441], [-2.437, 7.738, 8.441], [-6.092, -2.814, 8.441], [-4.874, 5.628, 8.441], [-7.31, 3.517, 8.441], [-7.31, -1.407, 7.0], [-2.437, 2.814, 7.0], [-6.701, -4.572, 7.0], [-4.874, 0.703, 7.0], [-1.828, -0.352, 7.0], [-7.92, 1.759, 7.0], [-4.264, -2.462, 7.0], [-3.046, 5.979, 7.0], [-5.483, 3.869, 7.0]]}, "structure_after_dft": {"cell_A": [[-1.828, 9.496, 0.0], [-7.31, -6.331, 0.0], [0.0, 0.0, 29.125]], "symbols": ["Sn", "S", "S", "Sn", "S", "S", "Sn", "S", "S", "Sn", "S", "S", "Sn", "S", "S", "Sn", "S", "S", "Sn", "S", "S", "S", "S", "S", "S", "S", "S", "S", "S", "S", "V", "V", "V", "V", "V", "V", "V", "V", "V", "S", "S", "S", "S", "S", "S", "S", "S", "S", "S", "S", "S", "S", "S", "S", "S", "S", "S", "V", "V", "V", "V", "V", "V", "V", "V", "V", "S", "S", "S", "S", "S", "S", "S", "S", "S"], "positions_A": [[-10.988, 1.473, 20.567], [-10.987, 3.585, 22.034], [-9.156, 2.522, 19.109], [-12.812, 4.641, 20.566], [-12.809, 6.755, 22.032], [-10.992, 5.69, 19.093], [-9.161, 4.642, 20.572], [-9.166, 6.755, 22.032], [-7.341, 5.698, 19.107], [-10.987, 7.806, 20.556], [-10.987, 9.91, 22.032], [-9.152, 8.861, 19.094], [-5.503, 4.642, 20.57], [-5.505, 6.751, 22.034], [-3.679, 5.702, 19.092], [-7.333, 7.808, 20.567], [-7.33, 9.918, 22.034], [-5.504, 8.861, 19.096], [-9.159, 10.97, 20.572], [-9.159, 13.083, 22.036], [-7.327, 12.035, 19.107], [-1.233, 6.346, 15.794], [-3.663, 4.222, 15.796], [-0.608, 3.178, 15.794], [-6.11, 2.114, 15.769], [-3.055, 1.067, 15.799], [-0.006, 0.021, 15.766], [-5.49, -1.049, 15.799], [-4.269, 7.399, 15.799], [-6.698, 5.278, 15.77], [-1.835, 4.582, 14.36], [-4.268, 2.464, 14.349], [-1.234, 1.431, 14.348], [-6.716, 0.347, 14.348], [-3.663, -0.693, 14.354], [-2.454, 7.748, 14.347], [-6.093, -2.797, 14.348], [-4.864, 5.637, 14.349], [-7.316, 3.527, 14.33], [-7.32, -1.402, 12.92], [-2.446, 2.828, 12.92], [-6.712, -4.557, 12.916], [-4.881, 0.708, 12.923], [-1.839, -0.339, 12.922], [-7.929, 1.761, 12.915], [-4.266, -2.451, 12.923], [-3.048, 5.987, 12.92], [-5.482, 3.879, 12.916], [-1.218, 6.331, 10.013], [-3.655, 4.221, 10.013], [-0.609, 3.166, 10.013], [-6.092, 2.11, 10.013], [-3.046, 1.055, 10.013], [0.0, 0.0, 10.013], [-5.483, -1.055, 10.013], [-4.264, 7.386, 10.013], [-6.701, 5.276, 10.013], [-1.828, 4.572, 8.586], [-4.264, 2.462, 8.586], [-1.218, 1.407, 8.586], [-6.701, 0.352, 8.586], [-3.655, -0.703, 8.586], [-2.437, 7.738, 8.586], [-6.092, -2.814, 8.586], [-4.874, 5.628, 8.586], [-7.31, 3.517, 8.586], [-7.31, -1.407, 7.144], [-2.437, 2.814, 7.144], [-6.701, -4.572, 7.144], [-4.874, 0.703, 7.144], [-1.828, -0.352, 7.144], [-7.92, 1.759, 7.144], [-4.264, -2.462, 7.144], [-3.046, 5.979, 7.144], [-5.483, 3.869, 7.144]]}}], "run_times": ["starting structure from the learned potential PET-MAD, 2 runs (33 to 75 atoms): 27 to 37 s each on 16 vCPUs (AMD EPYC).", "r²SCAN+rVV10 relaxation in our DFT code, 2 runs (33 to 75 atoms): 137 to 265 s each on 16 vCPUs (AMD EPYC, Intel Xeon).", "r²SCAN+rVV10 single point in our DFT code (33 atoms): 52 s on 16 vCPUs (AMD EPYC).", "r²SCAN+rVV10 single points on the whole and its two parts in our DFT code, 2 runs (33 to 75 atoms): 34 to 65 s each on 16 vCPUs (AMD EPYC).", "r²SCAN+rVV10 single point in our DFT code (75 atoms): 127 s on 60 vCPUs (Intel Xeon)."]}